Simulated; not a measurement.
{"formula": "Pt2Ag5Au4", "space_group": "P2/m", "property": "plasma frequency and Fermi velocity", "method": {"name": "r²SCAN", "program": "The DFT code and BoltzTraP2 26.3.1", "known_error": "In our tests on 28 metals, its plasma frequencies missed the measured ones by 13% in the median and were mostly too high, most of all in the magnets Fe and FeSn, at 1.7 and 2.6 times the measured."}, "notes": ["BoltzTraP2 interpolated the bands from 2150 irreducible k-points. The sums over the Fermi surface are at 300 K, without spin–orbit coupling. The plasma frequency is Drude's, unscreened. All electrons are taken to have one mean free path λ, which isn't calculated. Correlations that make electrons heavier are left out."], "structure": {"cell": {"a": 7.35, "b": 2.82, "c": 9.272, "beta": 94.85}, "sites": [["Pt", "2m", 0.4323, 0, 0.363], ["Ag", "1a", 0, 0, 0], ["Ag", "2m", 0.0561, 0, 0.3086], ["Ag", "2m", 0.3142, 0, 0.8443], ["Au", "2n", 0.2264, 0.5, 0.5676], ["Au", "2n", 0.3165, 0.5, 0.1141]], "relaxed_in": "r²SCAN", "starting_structure": "a calculated one from the Alexandria database"}, "values": {"plasma_frequency_eV": 5.71, "rms_fermi_velocity_1e5_m_per_s": 8.38, "resistivity_times_mean_free_path_1e-16_ohm_m2": 13.1, "lowest_plasma_frequency_eV": 4.0, "highest_plasma_frequency_eV": 7.64, "resistivity_times_mean_free_path_along_best_axis_1e-16_ohm_m2": 7.29, "resistivity_times_mean_free_path_along_worst_axis_1e-16_ohm_m2": 27.5}, "ground_state": {"method": "r²SCAN", "program": "dft", "energy_above_hull_meV_per_atom": 74, "magnetic_order": "none"}, "notes_on_the_results": {"notes": ["The plasma frequency is 7.64 eV along b, 4.84 at 16° from the normal to the ab plane and 4.00 at 16° from a, with a root mean square of 5.71. On their own k-mesh, these sums have 0.31 states per eV and atom at the Fermi level.", "The resistivity times λ is 7.29 × 10⁻¹⁶ Ω m² along b, 17.9 at 18° from the normal to the ab plane and 27.5 at 18° from a, with a harmonic mean of 13.1."]}, "run_times": {"this_property": ["r²SCAN single point with band energies, 11 runs (11 atoms, 240 k-points): from 16 s (bands at 538 k-points) to 35 s (bands at 320 k-points) on 16 vCPUs, summing to 4.8 min.", "BoltzTraP2, band interpolation and Boltzmann transport, 4 runs (11 atoms, 10 bands): from 7 s (112 irreducible k-points) to 34 s (2,150 irreducible k-points) on 4 vCPUs (AMD EPYC), summing to 77 s.", "Together these used 81 vCPU-minutes."]}}